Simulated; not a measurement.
{"material": "amorphous SiO₂/largely crystalline HfO₂ with an oxide layer of Pr, at 10.9×10¹⁴ cations/cm²", "family": "thinner and thicker dipole layers between amorphous silica and largely crystalline hafnia", "design": {"dopant": "Pr", "codopant": null, "share": 50, "cations": 12}, "added_cations_1e14_per_cm2": {"Pr": 10.88}, "method": "Learned potentials made this structure. NEP89 quenched the two films, and PET-MAD relaxed them, and then, with every mass set to 25 u, melted the middle of the stack at 5000 K, held it at 3200 K for 4.5 ps, cooled it to 1400 K in 9 ps and then to 100 K, and relaxed it. r²SCAN in our DFT code at 500 eV (PAW, Γ point, dipole correction) then relaxed it for up to 12 steps, towards 0.12 eV/Å. Atoms tagged 0 stayed where the potentials put them, and those tagged 2 moved as one body. The undoped stacks' and crystalline oxides' values were calculated beforehand in our DFT code, with the same PAW files. A threshold shift is the vacuum step of a blank, which is the same stack with a layer of HfO₂, less this stack's. The learned potential is poor for open 4f shells, so it melted La in place of Pr, and only the DFT relaxation tells the two apart. There Pr is trivalent, with its 4f electrons held in the core, so their levels are left out of the gap. The blank's layer has as many cations as this one. What HSE06 adds to the blank is taken from a blank with eight. No cell was tested for whether bonds still join the silica to the hafnia.", "check_against_measurements": "At this dose the method failed its check. With La, Al and Y, mean shifts from the blank were 0.37 V off, where predicting no shift gives 0.29, though the three came out in the measured order. From the stack with no layer, which wasn't the check's zero, they were 0.20 V off. The measured values were interpolated or scaled from other doses, and the other elements and quantities are unchecked at this one. No measured shift was compared for Pr.", "limits": "There is no silicon channel, gate metal or fixed charge, and the layer was put at the interface by hand. The potentials have no explicit long-range electrostatics. PET-MAD's energies favour large dipoles more than r²SCAN's do, so it probably exaggerates differences between layers. The slab's free faces can set its gap. The melt's height is fixed by an assumed volume for each oxide, which the added thickness mostly repeats.", "note": "This is one small glass. Its step scatters from glass to glass by 0.6 to 1.2 V, depending on the layer, so only the mean of many is a prediction. A state's shares are as our DFT code divides it among the atoms, and another division would give other shares.", "caution": "Some of these results are doubtful; see the notes after them.", "zero_of_the_shifts": "The blank only adds HfO₂ to HfO₂, which should shift nothing, yet its vacuum step lies 0.41 ± 0.05 V from that of the stack with no layer, for an unknown cause. So the zero of these shifts is unsure by about that much, and those from the blank were mostly more negative than the measured ones.", "threshold_shift_of_all_cells_V": {"mean": -0.858, "standard_error": 0.08, "cells": 127, "mean_from_the_stack_with_no_layer": -0.445}, "r2SCAN": {"vacuum_step_hafnia_less_silica_eV": 0.094, "slab_gap_eV": 3.77, "highest_filled_state_shares": {"O": 0.95, "Si": 0.0, "Hf": 0.05, "Pr": 0.0}, "lowest_empty_state_shares": {"O": 0.58, "Si": 0.04, "Hf": 0.08, "Pr": 0.31}, "threshold_shift_V": -1.552, "largest_force_left_eV_per_angstrom": 0.091, "dopants": {"Pr": {"effective_coordination_number": 5.56, "oxygen_bond_angstrom": 2.423, "share_of_its_oxygens_on_Si": 0.49, "share_of_its_oxygens_on_Hf": 0.41}}, "Si_O_Si_bridges": 40, "oxygens_on_one_Si": 16, "O_O_bonds": 0}, "structure_from_the_learned_potentials": {"cell_angstrom": [10.5, 10.5, 31.0], "elements": "O O O O O O O O O Si O O Si Si O Si Si Si O O O O O O O Si O O O O O Si O O O O O O O O O O Si Si Si O Si O O O Si O O O Si Si O O Si Si Si O Si O Si Si O O Si O Si Si O Hf O O O O O O O Hf Hf O O O Hf Hf O Hf O O O Hf Hf O Hf O O O Hf O O O O O O Hf O O O O Hf O O Hf O Hf Hf O O O O Hf O Hf O O O O O Hf O Hf Hf O Hf Hf O Hf O Hf O O Pr Pr O Pr O Pr Pr Pr Pr Pr O O O O Pr O O O O O Pr O O O O Pr O O Pr O", "tags": "100100010010101110101101110110001101111000110010000000101110111110110000222121121221112121122211111112121211212221111122122112111222221221222122111111111111111111111111111111", "positions_angstrom": [[2.182, 2.312, 10.438], [7.977, 2.748, 6.943], [0.426, 9.484, 7.525], [0.744, 7.807, 11.262], [2.584, 2.646, 5.815], [4.185, 0.449, 6.276], [9.515, 9.741, 5.338], [1.711, 5.724, 10.032], [2.039, 4.202, 7.842], [7.746, 1.691, 8.138], [9.46, 9.056, 12.588], [6.371, 1.012, 7.682], [3.165, 1.812, 9.258], [0.568, 9.525, 5.899], [6.056, 1.987, 17.97], [5.055, 4.354, 9.282], [1.729, 6.531, 11.47], [9.56, 9.828, 8.313], [6.576, 0.009, 10.31], [1.297, 8.131, 5.401], [8.323, 5.968, 10.331], [4.013, 0.526, 9.838], [8.597, 4.931, 5.701], [8.09, 6.818, 12.753], [7.662, 2.256, 9.669], [5.555, 3.66, 12.165], [0.085, 3.268, 6.313], [6.894, 4.572, 12.352], [4.875, 4.351, 10.876], [8.351, 9.051, 7.557], [9.152, 0.88, 8.143], [5.559, 10.349, 6.934], [4.5, 3.665, 13.35], [9.456, 4.546, 12.193], [2.138, 6.81, 7.577], [0.797, 0.075, 11.6], [9.682, 9.412, 9.868], [5.994, 2.122, 11.794], [3.172, 7.169, 11.859], [9.245, 4.48, 8.285], [2.243, 1.184, 7.968], [7.773, 6.522, 7.652], [8.169, 5.46, 11.894], [4.283, 8.323, 12.181], [9.147, 3.828, 6.777], [1.614, 5.299, 5.518], [6.391, 1.861, 16.346], [8.038, 7.598, 5.316], [1.598, 0.23, 5.566], [6.657, 4.666, 8.912], [1.607, 3.85, 6.323], [4.051, 5.562, 8.835], [10.165, 6.702, 6.681], [6.602, 9.758, 5.795], [7.175, 1.364, 10.989], [1.216, 6.734, 6.242], [3.74, 9.632, 12.978], [5.242, 7.573, 13.232], [5.166, 9.891, 9.723], [2.69, 1.112, 6.398], [6.05, 4.948, 16.449], [1.501, 5.562, 12.728], [8.83, 7.932, 13.64], [4.86, 8.664, 10.705], [10.473, 9.229, 11.292], [8.066, 5.465, 8.833], [4.355, 2.919, 8.798], [8.489, 1.264, 11.914], [8.619, 6.443, 6.28], [5.19, 9.317, 8.166], [2.451, 5.576, 8.59], [8.099, 9.102, 5.946], [5.6, 3.92, 23.867], [4.13, 7.421, 25.254], [2.834, 2.174, 25.629], [4.372, 6.078, 18.519], [5.276, 9.17, 25.68], [6.961, 5.574, 21.87], [10.161, 8.462, 17.291], [8.129, 3.922, 23.677], [7.107, 3.736, 20.015], [6.716, 5.67, 24.158], [1.466, 2.174, 24.154], [1.756, 3.996, 20.054], [9.759, 3.882, 19.921], [9.505, 5.657, 21.935], [1.467, 9.172, 24.152], [0.382, 5.627, 20.491], [0.028, 2.17, 25.681], [3.106, 0.414, 21.567], [7.002, 0.376, 20.149], [2.835, 9.175, 25.627], [2.833, 5.677, 25.628], [4.13, 0.421, 25.257], [8.364, 3.89, 21.63], [4.286, 2.183, 21.795], [3.21, 3.971, 21.531], [9.687, 0.847, 19.732], [4.472, 4.695, 16.223], [4.241, 5.784, 21.36], [5.69, 9.25, 20.458], [2.88, 7.422, 23.67], [3.966, 8.287, 19.846], [5.275, 5.67, 25.68], [4.364, 9.271, 21.985], [8.084, 5.674, 25.634], [6.997, 2.191, 22.019], [5.765, 2.104, 20.343], [0.35, 3.923, 23.868], [7.025, 9.103, 22.034], [0.351, 7.423, 23.867], [0.028, 9.172, 25.68], [9.381, 7.422, 25.26], [5.51, 9.032, 17.572], [2.397, 9.226, 17.663], [5.74, 5.457, 19.928], [0.987, 10.406, 14.592], [3.97, 7.914, 17.846], [4.129, 3.92, 25.258], [8.13, 0.422, 23.675], [9.566, 2.169, 21.887], [8.086, 2.174, 25.635], [8.131, 7.421, 23.676], [0.518, 2.205, 20.44], [1.757, 5.684, 22.053], [6.717, 2.173, 24.16], [9.463, 4.878, 16.77], [6.678, 7.423, 20.015], [1.646, 7.099, 19.898], [2.88, 0.423, 23.671], [5.602, 0.423, 23.868], [9.382, 0.421, 25.258], [0.351, 0.422, 23.864], [1.465, 5.674, 24.154], [2.989, 7.536, 21.496], [5.276, 2.171, 25.684], [6.718, 9.172, 24.157], [8.482, 0.371, 21.504], [5.604, 7.421, 23.866], [9.38, 3.922, 25.261], [8.085, 9.175, 25.632], [8.248, 7.354, 21.445], [2.877, 3.923, 23.673], [0.027, 5.673, 25.682], [2.397, 1.0, 13.063], [3.755, 5.741, 14.178], [9.921, 7.163, 14.562], [10.416, 2.653, 11.106], [1.779, 9.201, 21.906], [0.452, 9.185, 19.42], [8.421, 3.235, 17.975], [3.568, 0.844, 17.764], [0.016, 4.784, 14.467], [1.281, 8.361, 15.685], [4.507, 0.468, 19.941], [1.805, 5.581, 15.598], [5.222, 0.964, 15.673], [7.967, 8.92, 14.588], [2.64, 4.578, 17.668], [2.225, 2.478, 17.348], [9.39, 6.865, 19.676], [6.549, 6.304, 15.718], [1.883, 0.727, 19.905], [6.698, 3.486, 15.945], [5.641, 8.985, 15.112], [6.749, 5.1, 17.958], [1.767, 2.193, 22.042], [7.928, 1.339, 16.066], [0.387, 2.41, 13.325], [8.488, 6.926, 17.267], [9.415, 9.081, 21.289], [4.511, 3.718, 19.834], [9.35, 0.655, 14.162], [3.708, 7.721, 15.784]]}, "structure_after_r2SCAN": {"cell_angstrom": [10.5, 10.5, 31.0], "elements": "O O O O O O O O O Si O O Si Si O Si Si Si O O O O O O O Si O O O O O Si O O O O O O O O O O Si Si Si O Si O O O Si O O O Si Si O O Si Si Si O Si O Si Si O O Si O Si Si O Hf O O O O O O O Hf Hf O O O Hf Hf O Hf O O O Hf Hf O Hf O O O Hf O O O O O O Hf O O O O Hf O O Hf O Hf Hf O O O O Hf O Hf O O O O O Hf O Hf Hf O Hf Hf O Hf O Hf O O Pr Pr O Pr O Pr Pr Pr Pr Pr O O O O Pr O O O O O Pr O O O O Pr O O Pr O", "tags": "100100010010101110101101110110001101111000110010000000101110111110110000222121121221112121122211111112121211212221111122122112111222221221222122111111111111111111111111111111", "positions_angstrom": [[2.261, 2.306, 10.437], [7.977, 2.748, 6.943], [0.426, 9.484, 7.525], [0.85, 7.845, 11.116], [2.584, 2.646, 5.815], [4.185, 0.449, 6.276], [9.515, 9.741, 5.338], [1.698, 5.698, 10.001], [2.039, 4.202, 7.842], [7.746, 1.691, 8.138], [9.598, 8.98, 12.524], [6.371, 1.012, 7.682], [3.206, 1.812, 9.234], [0.568, 9.525, 5.899], [6.341, 1.919, 17.532], [5.057, 4.337, 9.242], [1.784, 6.557, 11.39], [9.56, 9.828, 8.313], [6.66, -0.04, 10.263], [1.297, 8.131, 5.401], [8.329, 5.91, 10.339], [4.085, 0.55, 9.833], [8.597, 4.931, 5.701], [8.167, 6.755, 12.699], [7.694, 2.256, 9.667], [5.557, 3.518, 12.109], [0.085, 3.268, 6.313], [6.829, 4.531, 12.349], [4.876, 4.231, 10.827], [8.351, 9.051, 7.557], [9.152, 0.88, 8.143], [5.559, 10.349, 6.934], [4.389, 3.4, 13.186], [9.423, 4.412, 12.168], [2.138, 6.81, 7.577], [0.849, 0.11, 11.492], [9.674, 9.401, 9.851], [6.087, 2.015, 11.774], [3.221, 7.196, 11.777], [9.245, 4.48, 8.285], [2.243, 1.184, 7.968], [7.773, 6.522, 7.652], [8.158, 5.364, 11.893], [4.413, 8.278, 12.048], [9.147, 3.828, 6.777], [1.614, 5.299, 5.518], [6.722, 1.784, 15.936], [8.038, 7.598, 5.316], [1.598, 0.23, 5.566], [6.657, 4.666, 8.912], [1.607, 3.85, 6.323], [4.051, 5.562, 8.835], [10.165, 6.702, 6.681], [6.602, 9.758, 5.795], [7.276, 1.297, 10.961], [1.216, 6.734, 6.242], [4.015, 9.624, 12.859], [5.414, 7.439, 12.968], [5.223, 9.895, 9.696], [2.69, 1.112, 6.398], [6.434, 4.87, 15.997], [1.584, 5.573, 12.622], [8.989, 7.821, 13.56], [4.92, 8.598, 10.558], [10.556, 9.244, 11.215], [8.066, 5.465, 8.833], [4.36, 2.916, 8.703], [8.606, 1.16, 11.846], [8.619, 6.443, 6.28], [5.19, 9.317, 8.166], [2.451, 5.576, 8.59], [8.099, 9.102, 5.946], [6.03, 3.786, 23.338], [4.561, 7.286, 24.726], [3.265, 2.039, 25.101], [4.758, 5.956, 18.085], [5.707, 9.036, 25.151], [7.382, 5.462, 21.344], [10.465, 8.457, 16.916], [8.56, 3.787, 23.148], [7.496, 3.596, 19.548], [7.147, 5.536, 23.629], [1.896, 2.039, 23.626], [2.16, 3.861, 19.521], [10.161, 3.747, 19.414], [9.926, 5.525, 21.423], [1.898, 9.038, 23.623], [0.783, 5.5, 19.965], [0.459, 2.036, 25.152], [3.522, 0.256, 21.054], [7.399, 0.244, 19.617], [3.266, 9.04, 25.098], [3.264, 5.542, 25.1], [4.561, 0.286, 24.728], [8.792, 3.757, 21.122], [4.698, 2.045, 21.301], [3.612, 3.825, 21.017], [10.077, 0.728, 19.221], [4.855, 4.646, 15.775], [4.647, 5.648, 20.882], [6.103, 9.116, 19.932], [3.311, 7.288, 23.141], [4.353, 8.172, 19.388], [5.706, 5.535, 25.151], [4.797, 9.15, 21.49], [8.515, 5.539, 25.105], [7.428, 2.037, 21.499], [6.151, 1.967, 19.854], [0.78, 3.788, 23.339], [7.436, 8.959, 21.495], [0.782, 7.288, 23.338], [0.459, 9.038, 25.151], [9.812, 7.287, 24.731], [5.791, 8.929, 17.156], [2.739, 9.119, 17.254], [6.142, 5.331, 19.458], [1.332, 10.305, 14.342], [4.279, 7.761, 17.425], [4.56, 3.785, 24.729], [8.561, 0.287, 23.146], [9.994, 2.039, 21.38], [8.517, 2.039, 25.106], [8.562, 7.286, 23.147], [0.923, 2.071, 19.92], [2.159, 5.548, 21.519], [7.148, 2.038, 23.631], [9.765, 4.793, 16.45], [7.115, 7.297, 19.438], [2.075, 6.938, 19.343], [3.31, 0.288, 23.142], [6.033, 0.288, 23.339], [9.813, 0.286, 24.73], [0.782, 0.287, 23.335], [1.896, 5.539, 23.625], [3.395, 7.38, 20.99], [5.707, 2.036, 25.156], [7.149, 9.037, 23.628], [8.885, 0.252, 20.974], [6.035, 7.286, 23.338], [9.811, 3.787, 24.732], [8.516, 9.04, 25.104], [8.669, 7.234, 20.928], [3.308, 3.788, 23.144], [0.458, 5.538, 25.153], [2.648, 1.052, 12.887], [3.905, 5.669, 13.884], [10.107, 7.033, 14.411], [10.465, 2.569, 11.078], [2.197, 9.061, 21.371], [0.862, 9.076, 18.968], [8.73, 3.113, 17.567], [3.907, 0.68, 17.337], [0.225, 4.652, 14.33], [1.58, 8.23, 15.357], [4.905, 0.329, 19.446], [2.089, 5.539, 15.407], [5.602, 0.846, 15.243], [8.194, 8.836, 14.534], [3.068, 4.411, 17.26], [2.586, 2.329, 16.749], [9.802, 6.758, 19.192], [6.961, 6.247, 15.345], [2.296, 0.602, 19.376], [7.036, 3.385, 15.475], [5.871, 8.929, 14.767], [7.1, 4.946, 17.517], [2.182, 2.068, 21.509], [8.295, 1.288, 15.788], [0.577, 2.385, 13.243], [8.79, 6.885, 16.925], [9.827, 8.965, 20.806], [4.898, 3.592, 19.344], [9.664, 0.504, 14.023], [3.97, 7.6, 15.388]]}, "notes_on_the_results": {"known_limit": "Where our DFT code holds a lanthanide's 4f shell in the core, it uses pslibrary's PAW files with an added f projector. That projector was set by agreement with VASP, so a repeat in VASP isn't wholly independent. "}, "run_times": ["melt and quench of 2 cells with the learned potential PET-MAD, 64 runs (174 atoms): 2,315 to 6,805 s each on 4 vCPUs (AMD EPYC, Intel Xeon).", "r²SCAN relaxation in our DFT code, 128 runs (174 atoms): 188 to 1,014 s each on 16 vCPUs (AMD EPYC, Intel Xeon).", "HSE06 single point in our DFT code, 4 runs (174 atoms): 614 to 946 s each on 16 vCPUs (AMD EPYC, Intel Xeon)."]}